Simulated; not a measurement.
{"material": "amorphous Al₆₀Zr₃₃Si₇ oxynitride with 40% N", "family": "amorphous high-κ oxides", "design": {"base": "Al", "second": "Zr", "second_percent": 33, "third": "Si", "third_percent": 7, "fourth": null, "fourth_percent": 0, "nitrogen": 40}, "nominal_atomic_percent": {"Al": 24.83, "N": 23.45, "O": 35.17, "Si": 2.9, "Zr": 13.66}, "method": "The learned potential PET-MAD-S 1.6 cooled 6 melts of about 100 atoms (starting temperature 3600 to 4300 K) at 79 to 94 K/ps, with its pressure corrected to DFT's, to 45% of their starting temperature, and then to 300 K in a few ps. r²SCAN+rVV10 then relaxed each glass's atoms and volume at 0 K. Springs kept the hot anions from pairing. So fast a quench leaves more disorder than a real glass has, and the composition may really crystallise or unmix. VASP then calculated the cells in r²SCAN+rVV10 at one k-point, without spin. A cell counts as relaxed if no force is over 0.15 eV/Å. A learned potential proposes how the ions follow a strain or a field, and directions in which it slides are pinned. That can leave one cell's modulus a fifth too high. The moduli are Voigt's averages, an upper bound. Neighbours are counted within 1.32 times the cation's usual distance to its three nearest anions, and their means are over the cations. The mean bond length averages each kind of bond's median. The formation energy is from the elements' crystals and molecules, whose runs had their own cutoff and k-meshes, with no correction. The electrons' responses are plain r²SCAN's. The spectrum is of independent electrons on a finer mesh, with the empty bands raised by HSE06's shift. Tauc's line is fitted where α is 30,000 to 200,000 per cm, and no gap is given where it ends well below the cells' lowest transitions. The index is at 633 nm, from ε∞ in a finite field, with that spectrum's dispersion.", "check_against_measurements": {"summary": "Against measurements on dense films and bulk glasses of oxides and oxynitrides, this method's mean error, and its root-mean-square error in a change, were: density 1% low and 5% (45 cases); Young's modulus 18% low and 21% (29 cases); index 1% high and 3% (34 cases); dielectric constant κ 3% low and 37% (76 cases); Tauc gap 13% low and 23% (31 cases, and 1 with no value). Over amorphous materials of all sorts, they were 1% high and 2% for 50 bond lengths, and 1% high and 13% for 53 coordination numbers. No formation energy or thermal conductivity was compared.", "properties": {"density": {"bar": "met", "least_change_taken_as_resolved": "12%"}, "Young's modulus": {"bar": "missed, with an error in a change of 21% (23% among films), against a bar of 11% and 64% for predicting no change", "least_change_taken_as_resolved": "26%"}, "refractive index": {"bar": "missed, with an error in a change of 4.1% among films, against a bar of 3.5% and 19% for predicting no change", "least_change_taken_as_resolved": "7%"}, "dielectric constant κ": {"bar": "missed, with an error in a change of 37% (45% among films), against a bar of 15% and 90% for predicting no change", "least_change_taken_as_resolved": "57%"}, "Tauc gap": {"bar": "missed, with an error in a change of 23%, against a bar of 9% and 39% for predicting no change", "least_change_taken_as_resolved": "26%"}, "mean bond length": {"bar": "missed, with an error in a change of 2.7% among films, against a bar of 2% and 22% for predicting no change", "least_change_taken_as_resolved": "4%"}, "mean coordination number": {"bar": "missed, with an error in a change of 13% (15% among films), against a bar of 10% and 69% for predicting no change", "least_change_taken_as_resolved": "17%"}}}, "known_limit": "In the comparison with measurements, five of nine films with much La or Zr had a calculated κ of 1.6 to 1.8 times the measured one, though two of LaLuO₃ had a third too little. So a rise in κ that comes from adding either may not be real.", "density_g_per_cm3": {"mean": 4.053, "standard_error": 0.023, "cells": 6}, "youngs_modulus_gpa": {"mean": 157.807, "standard_error": 6.672, "cells": 6}, "refractive_index": {"mean": 2.106, "standard_error": 0.006, "cells": 4}, "static_dielectric_constant": {"mean": 14.551, "standard_error": 0.223, "cells": 4}, "tauc_gap_ev": {"mean": 3.811, "standard_error": 0.063, "cells": 4}, "mean_coordination": {"mean": 4.87, "standard_error": 0.041, "cells": 6}, "mean_bond_length_angstrom": {"mean": 1.972, "standard_error": 0.003, "cells": 6}, "formation_energy_ev_per_atom": {"mean": -2.503, "standard_error": 0.01, "cells": 6}, "reuss_lower_bound_on_youngs_modulus_gpa": 139.352, "neighbours": {"Al": {"N": {"number": 1.986, "median_distance_angstrom": 1.883}, "O": {"number": 2.331, "median_distance_angstrom": 1.818}}, "N": {"Al": {"number": 2.1, "median_distance_angstrom": 1.883}, "Si": {"number": 0.264, "median_distance_angstrom": 1.718}, "Zr": {"number": 1.479, "median_distance_angstrom": 2.177}}, "O": {"Al": {"number": 1.643, "median_distance_angstrom": 1.818}, "Si": {"number": 0.148, "median_distance_angstrom": 1.653}, "Zr": {"number": 1.376, "median_distance_angstrom": 2.165}}, "Si": {"N": {"number": 2.176, "median_distance_angstrom": 1.718}, "O": {"number": 1.824, "median_distance_angstrom": 1.653}}, "Zr": {"N": {"number": 2.524, "median_distance_angstrom": 2.177}, "O": {"number": 3.524, "median_distance_angstrom": 2.165}}}, "spectrum": {"note": "Near and below the gap it includes the defect states that so fast a quench leaves.", "photon_energy_ev": [2.8, 3.3, 3.8, 4.3, 4.8, 5.3, 5.8, 6.3, 6.8], "epsilon_2": [0.0, 0.0, 0.024, 0.253, 0.949, 1.828, 2.549, 3.251, 3.744]}, "notes_on_the_results": {"remarks": ["HSE06's highest filled and lowest empty levels at Γ, which may be a defect's, lie 3.78, 4.10, 3.78, 3.82 eV apart in the cells. It puts the six levels on each side of the gap 0.93 eV further apart, on average, than r²SCAN does.", "Tauc's line is fitted to the cells' mean r²SCAN spectrum of independent electrons, raised by that much, where α is 30,000 to 200,000 cm⁻¹. α first reaches 10,000 cm⁻¹ at 4.15 eV and 100,000 cm⁻¹ at 4.85 eV.", "The cells' own indices are 2.113, 2.090, 2.116, 2.105, and those cells' mean density is 4.080 g/cm³."]}, "run_times": ["melt and quench on the learned potential PET-MAD-S 1.6 (with VASP's single points, to correct its pressure), 6 runs (97 to 104 atoms): 5,590 to 6,799 s each on 4 vCPUs (AMD EPYC).", "r²SCAN+rVV10 relaxation in VASP, 6 runs (97 to 104 atoms): 190 to 548 s each on 16 vCPUs (AMD EPYC, Intel Xeon).", "r²SCAN response to a field in VASP, 4 runs (99 to 104 atoms): 505 to 2,165 s each on 16 vCPUs (AMD EPYC, Intel Xeon).", "r²SCAN+rVV10 force constants in VASP, 4 runs (99 to 104 atoms): 330 to 906 s each on 16 vCPUs (AMD EPYC).", "r²SCAN+rVV10 elastic constants in VASP, 6 runs (97 to 104 atoms): 503 to 933 s each on 16 vCPUs (AMD EPYC, Intel Xeon).", "HSE06 levels in VASP, 4 runs (99 to 104 atoms): 103 to 216 s each on 16 vCPUs (Intel Xeon).", "r²SCAN optical spectrum in VASP, 4 runs (99 to 104 atoms): 215 to 546 s each on 16 vCPUs (AMD EPYC, Intel Xeon)."]}